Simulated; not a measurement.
{"formula": "SrPdGaAl", "space_group": "R3m", "property": "optical response and colour of a metal", "method": {"name": "r²SCAN", "program": "dft", "known_error": "In our tests on 21 metals, its reflectance near 633 nm missed the measured one by 4 percentage points in the median, but by 19 to 28 in copper, TiN and AuAl₂, and in an earlier test by 38 in VN."}, "notes": ["The spectrum is that of independent particles, without local fields or spin–orbit coupling. The free electrons' damping isn't calculated, but taken as 0.1 eV. The transitions between bands are smeared by 0.1 eV, and their lifetimes, which would smooth peaks and dips, are left out.", "These are the figures of the magnetic order that is given, and can change much with that order. The plasma energy and colour can be far off if the moments are false.", "The lowest plasmon is taken as the first energy at which ε₁ rises through zero with an ε₂ under 2, or under 5 if that zero is sharp. The strongest peak of energy loss can lie far higher. Over 8 eV ε₁ often grazes zero, so the plasmon can be many eV wide, and another zero could have counted. Its energy hasn't been tested against measurement.", "The remaining notes are on the crystal's structure and ground state.", "r²SCAN can give a metal moments that are too large, or that the real one lacks, and can choose the wrong order."], "values": {"unscreened_plasma_energy_of_free_electrons_eV": 4.93, "least_unscreened_plasma_energy_over_polarisations_eV": 2.7, "polarisation_of_plasmon_and_onset": "across c", "lowest_plasmon_eV": 12.52, "interband_onset_eV": null, "reflectance_percent": {"450 nm": 32, "550 nm": 48, "633 nm": 56, "650 nm": 57}, "permittivity_at_633_nm": {"ε1": -4.8, "ε2": 5.7}, "dip_in_reflectance": {"wavelength_nm": 420, "reflectance_percent": 27}, "interband_ε2": {"0.5 eV": 44, "0.75 eV": 31, "1 eV": 21, "1.25 eV": 14, "1.5 eV": 8.3, "2 eV": 5.2, "3 eV": 5.1, "5 eV": 5.4}, "plasmonic_quality_−ε1/ε2_at_633_nm": 0.85, "colour_CIELAB": {"L*": 75, "a*": -1, "b*": 18, "C*": 18}, "sunlight_absorbed_by_an_opaque_piece_percent": 43, "daylight_through_a_10_nm_film_percent": 52, "width_of_hyperbolic_range_eV": 0.21, "absorption_of_a_small_sphere_in_water_um2_per_um3": {"400 to 700 nm": 30, "700 to 1350 nm": 6.9}, "mean_interband_ε2_from_800_to_2500_nm": 22}, "structure": {"cell": {"a": 4.318, "c": 17.107}, "sites": [["Sr", "3a", 0, 0, 0], ["Pd", "3a", 0, 0, 0.496], ["Ga", "3a", 0, 0, 0.2015], ["Al", "3a", 0, 0, 0.8025]], "relaxed_in": "r²SCAN", "starting_structure": "a calculated one from the Alexandria database"}, "ground_state": {"method": "r²SCAN", "program": "dft", "energy_above_hull_meV_per_atom": 100, "magnetic_order": "ferromagnetic"}, "notes_on_the_results": {"notes": ["A reflectance is a flat surface's at normal incidence, and the colour is that of its mirror reflection in daylight. They and ε are means over polarisations. The film is free-standing, and the sunlight is AM1.5G. The sphere is far smaller than the wavelength, and a value for a range is a mean over photon energy. The dip is the lowest clear local minimum from 390 to 750 nm, and its place is only rough.", "The crystal is so anisotropic that the film is calculated from the whole tensor of ε, and not from its mean. The film's value is the daylight that passes through flat grains which are much wider than the wavelength, averaged over all their orientations, for unpolarised light that falls face on. A single crystal 10 nm thick would pass 46 to 57%, depending on its orientation. A film whose grains are far smaller than its thickness would pass 52%, by Bruggeman's effective medium. We haven't tested either model of the grains against a measured film, and grains of a size between them can give a value outside both.", "The free electrons' plasma energy is 4.93 eV (5.7 across c and 2.7 along c). The plasmon is given for light polarised across c, where the crystal conducts best. That polarisation's ε₁ first rises through zero at 2.87 eV, but with an ε₂ of 4.5 that is too damped to count as a plasmon. With such a loss a zero counts only if its width is under a fifth of its energy, and this one's width is 1.08 eV. The lowest zero that is sharp, or has little loss, is the plasmon at 12.52 eV.", "Up to 8 eV, the mean ε₂ of the transitions between bands has a local peak of 8.8 at 4.0 eV. For light polarised across c, the ε₂ of the transitions between bands is already over 1 at 0.3 eV, the lowest energy that is looked at, so no onset is given. A clear window, in which it stays under 1 just above the plasmon, is looked for only where the plasmon lies under 5 eV.", "At 633 nm, by axis, ε is −9.2 + 6.2i across c and 3.9 + 4.7i along c. Depending on the polarisation, it reflects 72% across c and 23% along c, a contrast of 49 points.", "Between 0.5 and 5 eV, a small sphere of it in water absorbs with its most prominent peak at 2.59 eV, where its cross-section for each volume is 43 μm² per μm³ and ε is −2.3 + 4.5i for the polarisation that absorbs most. By 5 eV that cross-section has risen further, to 89. The sphere's plasmon needs ε₁ near −3.5 and a small ε₂.", "From 2.06 eV to 2.27 eV the crystal is hyperbolic: ε₁ is negative for one polarisation and positive for another, and in both larger in size than ε₂. The loss matters least at 2.14 eV, where ε is −6.5 + 5.4i across c and 5.0 + 4.2i along c. Its lower end is set by the positive ε₁, and just beyond it ε is 4.4 + 4.4i along c. Its upper end is set by the negative ε₁, and just beyond it ε is −5.0 + 5.0i across c."]}, "run_times": {"this_property": ["r²SCAN single point with independent-particle optics (4 atoms, 2,560 k-points, 60 bands, k·p interpolation between the k-points, spin-polarised): 56 s on 16 vCPUs (Intel Xeon)."]}}